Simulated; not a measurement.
{"formula": "Mg2AgGa5", "space_group": "I4/mmm", "property": "plasma frequency and Fermi velocity", "method": {"name": "r²SCAN", "program": "The DFT code and BoltzTraP2 26.3.1", "known_error": "In our tests on 28 metals, its plasma frequencies missed the measured ones by 13% in the median and were mostly too high, most of all in the magnets Fe and FeSn, at 1.7 and 2.6 times the measured."}, "notes": ["BoltzTraP2 interpolated the bands from 2266 irreducible k-points. The sums over the Fermi surface are at 300 K, without spin–orbit coupling. The plasma frequency is Drude's, unscreened. All electrons are taken to have one mean free path λ, which isn't calculated. Correlations that make electrons heavier are left out."], "structure": {"cell": {"a": 5.123, "c": 11.24}, "sites": [["Mg", "4e", 0, 0, 0.2512], ["Ag", "2a", 0, 0, 0], ["Ga", "2b", 0, 0, 0.5], ["Ga", "8g", 0, 0.5, 0.1195]], "relaxed_in": "r²SCAN", "starting_structure": "a calculated one from the Alexandria database"}, "values": {"plasma_frequency_eV": 8.42, "rms_fermi_velocity_1e5_m_per_s": 11.9, "resistivity_times_mean_free_path_1e-16_ohm_m2": 8.65, "lowest_plasma_frequency_eV": 8.14, "highest_plasma_frequency_eV": 8.96, "resistivity_times_mean_free_path_along_best_axis_1e-16_ohm_m2": 7.72, "resistivity_times_mean_free_path_along_worst_axis_1e-16_ohm_m2": 9.21}, "ground_state": {"method": "r²SCAN", "program": "dft", "energy_above_hull_meV_per_atom": 138, "magnetic_order": "none"}, "notes_on_the_results": {"notes": ["The plasma frequency is 8.14 eV in the ab plane and 8.96 along c, with a root mean square of 8.42. On their own k-mesh, these sums have 0.36 states per eV and atom at the Fermi level.", "The resistivity times λ is 9.21 × 10⁻¹⁶ Ω m² in the ab plane and 7.72 along c, with a harmonic mean of 8.65."]}, "run_times": {"this_property": ["r²SCAN single point with band energies, 2 runs (8 atoms, 288 k-points): 7 s (bands at 66 k-points) and 10 s (bands at 153 k-points) on 4 vCPUs (AMD EPYC).", "r²SCAN single point with band energies, 7 runs (8 atoms, 288 k-points): from 11 s (bands at 330 k-points) to 72 s (bands at 2,266 k-points) on 16 vCPUs (Intel Xeon), summing to 3.3 min.", "BoltzTraP2, band interpolation and Boltzmann transport, 5 runs (8 atoms): from 10 s (4 bands, 66 irreducible k-points) to 39 s (5 bands, 2,266 irreducible k-points) on 4 vCPUs (Intel Xeon), summing to 86 s.", "Together these used 59 vCPU-minutes."]}}